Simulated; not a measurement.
{"formula": "Cu2GaAl2", "space_group": "Pmmn", "property": "optical response and colour of a metal", "method": {"name": "r²SCAN", "program": "dft", "known_error": "In our tests on 21 metals, its reflectance near 633 nm missed the measured one by 4 percentage points in the median, but by 19 to 28 in copper, TiN and AuAl₂, and in an earlier test by 38 in VN."}, "notes": ["The spectrum is that of independent particles, without local fields or spin–orbit coupling. The free electrons' damping isn't calculated, but taken as 0.1 eV. The transitions between bands are smeared by 0.1 eV, and their lifetimes, which would smooth peaks and dips, are left out.", "A reflectance is a flat surface's at normal incidence, and the colour is that of its mirror reflection in daylight. They and ε are means over polarisations. The film is free-standing and has that mean ε, and the sunlight is AM1.5G. The sphere is far smaller than the wavelength, and a value for a range is a mean over photon energy. The dip is the lowest clear local minimum from 390 to 750 nm, and its place is only rough.", "r²SCAN puts the filled d bands of Cu too high, so any transitions from them begin too low, in a true metal by some tenths of an eV.", "The lowest plasmon is taken as the first energy at which ε₁ rises through zero with an ε₂ under 2, or under 5 if that zero is sharp. The strongest peak of energy loss can lie far higher. Over 8 eV ε₁ often grazes zero, so the plasmon can be many eV wide, and another zero could have counted. Its energy hasn't been tested against measurement."], "values": {"unscreened_plasma_energy_of_free_electrons_eV": 6.0, "least_unscreened_plasma_energy_over_polarisations_eV": 4.67, "polarisation_of_plasmon_and_onset": "along a", "lowest_plasmon_eV": 15.6, "interband_onset_eV": null, "reflectance_percent": {"450 nm": 66, "550 nm": 63, "633 nm": 59, "650 nm": 59}, "permittivity_at_633_nm": {"ε1": 5.1, "ε2": 32}, "dip_in_reflectance": {"wavelength_nm": 700, "reflectance_percent": 57}, "interband_ε2": {"0.5 eV": 29, "0.75 eV": 25, "1 eV": 30, "1.25 eV": 32, "1.5 eV": 29, "2 eV": 33, "3 eV": 24, "5 eV": 5.3}, "colour_CIELAB": {"L*": 83, "a*": -1, "b*": -3, "C*": 3}, "sunlight_absorbed_by_an_opaque_piece_percent": 35, "daylight_through_a_10_nm_film_percent": 12, "width_of_hyperbolic_range_eV": 0.0, "absorption_of_a_small_sphere_in_water_um2_per_um3": {"400 to 700 nm": 8.3, "700 to 1350 nm": 4.4}, "mean_interband_ε2_from_800_to_2500_nm": 29}, "structure": {"origin_choice": 2, "cell": {"a": 4.113, "b": 4.131, "c": 8.579}, "sites": [["Cu", "2a", 0.25, 0.25, 0.0037], ["Cu", "2a", 0.25, 0.25, 0.3366], ["Ga", "2b", 0.25, 0.75, 0.8222], ["Al", "2b", 0.25, 0.75, 0.1777], ["Al", "2b", 0.25, 0.75, 0.5004]], "relaxed_in": "r²SCAN", "starting_structure": "a calculated one from the Alexandria database"}, "ground_state": {"method": "r²SCAN", "program": "dft", "energy_above_hull_meV_per_atom": 33, "magnetic_order": "none"}, "notes_on_the_results": {"notes": ["The free electrons' plasma energy is 6.00 eV (6.7 along a, 6.5 along b and 4.7 along c). The plasmon is given for light polarised along a, where the crystal conducts best. That polarisation's ε₁ first rises through zero at 1.54 eV, but with an ε₂ of 28 that is too damped to count as a plasmon. The lowest zero that is sharp, or has little loss, is the plasmon at 15.60 eV.", "Up to 8 eV, the mean ε₂ of the transitions between bands has local peaks of 33 at 1.2 eV and 35 at 2.2 eV. For light polarised along a, the ε₂ of the transitions between bands is already over 1 at 0.3 eV, the lowest energy that is looked at, so no onset is given. A clear window, in which it stays under 1 just above the plasmon, is looked for only where the plasmon lies under 5 eV.", "At 633 nm, by axis, ε is −0.71 + 31i along a, 6.0 + 33i along b and 10 + 33i along c. Depending on the polarisation, it reflects 61% along a, 59% along b and 58% along c, a contrast of 3 points.", "The absorption of a small sphere of it in water has no strong, clear peak between 0.5 and 5 eV, but rises to 88 μm² per μm³ by 5 eV. The sphere's plasmon needs ε₁ near −3.5 and a small ε₂.", "From 0.76 eV to 1.56 eV, ε₁ is negative for one polarisation and positive for another, and that is the widest of several such stretches. But to count as hyperbolic it has to be larger in size than ε₂ in both, and no such range is 0.05 eV wide. Within that stretch it comes nearest at 1.00 eV, where ε is −21 + 35i along a, −15 + 32i along b and 19 + 35i along c."]}, "run_times": {"this_property": ["r²SCAN single point with independent-particle optics (10 atoms, 432 k-points, 216-point k-mesh for the optics, 103 bands, k·p interpolation between the k-points): 99 s on 4 vCPUs (AMD EPYC)."]}}